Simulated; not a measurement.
{"formula": "TlIO3", "space_group": "R3m", "property": "Bader charges", "method": {"name": "r²SCAN, with Bader's analysis of the density", "program": "our DFT code", "known_error": "In our tests on over 100 crystals, our DFT code's and VASP's mean charges of an element differed by 0.01 e in the median, and by about 0.3 e at most, in perchlorates, where our DFT code's match a calculation with all the electrons."}, "notes": ["A Bader charge is not an oxidation state: in a salt it's usually smaller, and in an alloy it also counts how the atoms share the space.", "Our own script averages the atoms' charges, and gives any maximum of the density on a bond between two like atoms of a non-metal or metalloid to those atoms.", "The values leave out spin–orbit coupling.", "The remaining notes are on the crystal's structure and ground state.", "The gap in r²SCAN is typically 20 to 30% too narrow, by our tests.", "With spin–orbit coupling a gap in r²SCAN is usually too narrow, so it needn't be nearer the real one than the gap without."], "structure": {"cell": {"a": 6.311, "c": 8.069}, "sites": [["Tl", "3a", 0, 0, 0], ["I", "3a", 0, 0, 0.4894], ["O", "9b", 0.186, 0.814, 0.2609]], "relaxed_in": "r²SCAN", "starting_structure": "a calculated one from the Materials Project"}, "values": {"mean_charges_e": {"Tl": 0.82, "I": 2.67, "O": -1.16}, "mean_basin_volumes_Å3": {"Tl": 29.2, "I": 15.5, "O": 16.0}}, "ground_state": {"method": "r²SCAN", "program": "our DFT code", "energy_above_hull_meV_per_atom": 0, "magnetic_order": "none"}, "run_times": {"this_property": ["Our DFT code, r²SCAN single point with Bader charges (5 atoms, 500 k-points): 7 s on 4 vCPUs (AMD EPYC)."]}}